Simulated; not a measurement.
{"formula": "LaFeO3", "space_group": "Pnma", "property": "relaxed structure and ground state", "method": {"name": "vdW-DF2", "program": "VASP 6.6.1", "in_general": "The crystal is relaxed with density functional theory in VASP, a plane-wave PAW code, using vdW-DF2, a nonlocal van der Waals functional, with spin. DFT starts from a learned potential's guess (PET-MAD or PET-OMat) where that lies near the starting structure, and from the starting structure too where the guess goes far. A few collinear magnetic orders are tried wherever a moment survives, and the relaxation keeps the starting symmetry unless such an order lowers it. All this is at 0 K, for perfectly ordered crystals, without zero-point energy, spin–orbit coupling or a Hubbard U. VASP gives the energies, forces and stresses, and our own optimiser moves the atoms and the cell, with the stress corrected for the finite cutoff.", "caveats": ["This functional's exchange is a GGA's, which makes a magnetic insulator's gap far too narrow, or closes it. In our test rev-vdW-DF2 gave NiCl₂ 1.0 eV, where HSE06 gave 4.2."]}, "notes": ["This functional's exchange is a GGA's, which makes a magnetic insulator's gap far too narrow, or closes it. In our test rev-vdW-DF2 gave NiCl₂ 1.0 eV, where HSE06 gave 4.2."], "values": {"volume_Å3_per_atom": 13.13, "density_g_per_cm3": 6.14, "formation_energy_eV_per_atom": -2.731, "band_gap_eV": 0.67, "least_direct_gap_eV": 0.67, "magnetic_order": "antiferromagnetic", "net_spin_moment_μB_per_formula_unit": 0.0, "largest_atomic_spin_moment_μB": 3.57}, "structure": {"cell": {"a": 5.77, "b": 8.033, "c": 5.663}, "sites": [["La", "4c", 0.0439, 0.25, 0.4915], ["Fe", "4a", 0, 0, 0], ["O", "4c", 0.4785, 0.25, 0.5809], ["O", "8d", 0.2077, 0.5429, 0.7093]], "relaxed_in": "vdW-DF2", "starting_structure": "a measured one from the Crystallography Open Database", "before_relaxation": {"space_group": "Pnma", "cell": {"a": 5.565, "b": 7.852, "c": 5.555}, "sites": [["La", "4c", 0.0289, 0.25, 0.4933], ["Fe", "4a", 0, 0, 0], ["O", "4c", 0.486, 0.25, 0.5741], ["O", "8d", 0.2173, 0.5394, 0.7182]]}}, "measured": ["Measured at 275 K: a = 5.565 Å, b = 7.852 Å and c = 5.555 Å (Dixon et al., Journal of Solid State Chemistry, 2015; COD 1561805). The relaxed volume is 8.1% larger. In the measured cell, the relaxed fractional coordinates put every atom within 0.09 Å of its measured place."], "notes_on_the_results": {"notes": ["Relaxed LaFeO₃: space group Pnma, 20 atoms in the primitive cell, 13.13 Å³ per atom, 6.14 g/cm³", "Neighbours: La has 8 O at 2.45 to 2.82 Å [2 more O at 3.26 to 3.30 Å]. Fe has 6 O (2 at 2.06, 2 at 2.07 and 2 at 2.09 Å) [FeO₆ octahedron]. O1 has 2 Fe at 2.06 Å (153° apart) and 2 La at 2.45 and 2.56 Å. O2 has 2 Fe at 2.07 and 2.09 Å (153° apart) and 3 La (1 at 2.48, 1 at 2.72 and 1 at 2.82 Å). The shortest La–Fe distance is 3.31 Å and La–La 3.98 Å.", "Formation energy: −2.731 eV per atom, from double hcp La (space group P6_3/mmc), ferromagnetic bcc Fe (space group Im-3m) and O₂ molecules.", "Magnetism: antiferromagnetic, with no net moment. Spins are opposed in all of the Fe–Fe pairs at 4.02 Å and in all at 4.04 Å. The spins form alternating (110) layers, 2.3 Å apart. The pairs that O bridges at over 140° are Fe–O–Fe at 4.02 Å (153°) and 4.04 Å (153°), all opposed. The moments within atomic spheres, whose radii are about 0.4 of each atom's shortest bond and so grow with it, are Fe ±3.57 μB.", "This is the lowest state found from 30 collinear starts. On one structure close to the final one, rougher runs with fewer k-points give the states these energies in meV per Fe, by the share of Fe–Fe pairs that are opposed: this order (all at 4.02 Å and all at 4.04 Å), −190; none at 4.02 Å and all at 4.04 Å, −91; half at 4.02 Å and half at 4.04 Å, −46; all at 4.02 Å and none at 4.04 Å, −27; parallel, 0. With each relaxed and with the full k-points, this state lies 144 meV per Fe below parallel spins. The list leaves out further states, from +256 up. In the list, the states at −91, −27 and 0 are metals.", "Band gap (vdW-DF2): 0.67 eV, direct, at the zone-boundary point k = (0, 0.5, 0.5). Here k is in the reciprocal axes of the conventional cell."]}, "run_times": {"this_calculation": ["VASP, vdW-DF2 single point, 38 runs: from 94 s (20 atoms, 54 k-points, spin-polarised, light settings) to 3.3 h (40 atoms, 32 k-points, spin-polarised, light settings) on 32 vCPUs, summing to 16 h.", "The learned potential PET-OMat, finite-difference Hessian to precondition DFT's relaxation, 3 runs (20 atoms): 10 to 11 s each on 4 vCPUs, summing to 31 s.", "VASP, vdW-DF2 relaxation, 3 runs (20 atoms, spin-polarised): from 13 min (36 k-points, 7 steps) to 54 min (90 k-points, 12 steps) on 32 vCPUs (AMD EPYC), summing to 2.0 h.", "VASP, vdW-DF2 single point with band energies (20 atoms, 90 k-points, bands at 213 k-points, spin-polarised): 38 min on 32 vCPUs (Intel Xeon).", "Together these used 589 vCPU-hours."]}}